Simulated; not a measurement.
{"formula": "Tl2CuCl3F", "space_group": "Immm", "property": "electric field gradients and quadrupole couplings", "method": {"name": "r²SCAN+U (U = 3 eV on Cu)", "program": "dft", "known_error": "In our tests on 74 crystals, none a known magnet or with a U, 83 quadrupole couplings lay typically 10% from the measured ones, but small ones can be far off, and in four salts with nearly degenerate d orbitals Fe's Mössbauer splittings were mostly 1.6 to 3 times too large."}, "notes": ["The gradients are for atoms at rest. Vzz is the tensor's principal value of largest size. A coupling is the size of eQVzz/h, for the isotope's tabulated quadrupole moment Q (Stone, IAEA, INDC(NDS)-0833, 2021). A site's number counts its element's sites in the structure's order.", "Spin–orbit coupling is left out, which can move the gradients at and beside Tl. In our tests it moved some heavy elements' by next to nothing, and Bi's in Bi₂Se₃ by over half.", "We haven't compared a gradient at Tl with measurement, so the known error doesn't cover it.", "The gradients are those of the magnetic state, whose order, uneven filling of the orbitals or slight distortion can give a site a gradient or an asymmetry that the structure's symmetry forbids. Where it makes a site's atoms differ, the largest is given. An NQR line leaves out the hyperfine field of that order, which would split it.", "The remaining notes are on the crystal's structure and ground state.", "In our tests on five chlorides and bromides, the gap in r²SCAN with a U was up to 1.5 eV too narrow. We have tested no fluoride, whose gap may be several eV too narrow.", "r²SCAN+U can choose the wrong magnetic order, or give one to a crystal that really has none.", "Where Cu is beyond divalent, the gap and the moments can be false: r²SCAN with a U gave both to LaCuO₃, whose films are paramagnetic metals (Wang et al., arXiv:2504.07369, 2025)."], "caution": "The crystal's structure or ground state is in some doubt; see the notes after the results.", "structure": {"cell": {"a": 3.887, "b": 5.379, "c": 16.135}, "sites": [["Tl", "4i", 0, 0, 0.3538], ["Cu", "2a", 0, 0, 0], ["Cl", "2d", 0.5, 0, 0.5], ["Cl", "4i", 0, 0, 0.1447], ["F", "2b", 0, 0.5, 0.5]], "relaxed_in": "r²SCAN+U (U = 3 eV on Cu)", "starting_structure": "a calculated one from the Alexandria database"}, "values": {"sites": {"Tl": {"Vzz_1e21_V_per_m2": -2.79, "asymmetry": 0.25}, "Cu": {"Vzz_1e21_V_per_m2": -20.3, "asymmetry": 0.5, "Vzz_axis": "along b", "isotope": "63Cu", "quadrupole_coupling_size_MHz": 108, "highest_NQR_line_MHz": 56.1}, "Cl1": {"Vzz_1e21_V_per_m2": -1.38, "asymmetry": 0.32, "isotope": "35Cl", "quadrupole_coupling_size_MHz": 2.73, "highest_NQR_line_MHz": 1.39}, "Cl2": {"Vzz_1e21_V_per_m2": 9.63, "asymmetry": 0.48, "isotope": "35Cl", "quadrupole_coupling_size_MHz": 19.0, "highest_NQR_line_MHz": 9.88}, "F": {"Vzz_1e21_V_per_m2": 17.4, "asymmetry": 0.14}}}, "ground_state": {"method": "r²SCAN+U", "program": "dft", "energy_above_hull_meV_per_atom": 17, "magnetic_order": "antiferromagnetic"}, "notes_on_the_results": {"notes": ["By Löwdin's projections, Cu's d orbitals hold 9.27 electrons, and dxy + dx²−y² − (dxz + dyz)/2 − dz² is −0.66, with z along the axis of Vzz. These counts move charge from anions to cations, so they compare only between sites with like neighbours, and to about 0.03 electron. A positive imbalance makes Vzz more positive, but uneven p orbitals, which aren't counted, often outweigh it.", "The remaining notes are on the crystal's structure and ground state.", "The electrons with a U may settle in several states, and this is the lowest that a search found in this cell."]}, "run_times": {"this_property": ["r²SCAN+U single point with electric field gradients (14 atoms, 135 k-points, spin-polarised): 25 s on 16 vCPUs (Intel Xeon).", "r²SCAN+U single point (14 atoms, 135 k-points, spin-polarised): 32 s on 16 vCPUs (Intel Xeon).", "Together these used 15 vCPU-minutes."]}}